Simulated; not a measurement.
{"formula": "As4S3", "space_group": "Pnma", "property": "the elastic constants, and the bulk, shear and Young's moduli", "method": {"name": "small strains, starting from the crystal as relaxed in vdW-DF3-opt2", "program": "VASP 6.6.1", "run_in": "vdW-DF3-opt2", "as_run": ["VASP strained the relaxed crystal, in vdW-DF3-opt2."], "in_general": "The cell is strained slightly along each independent direction, its atoms are relaxed, and the elastic constants are read from the stresses, in the ground state's own method and magnetic order. The moduli are Hill's means for a dense polycrystal at 0 K. They say how a perfect crystal gives at first, and nothing of when it yields or breaks. Our DFT code, VASP or ABINIT gives the forces and stresses, and our own scripts fit the constants to them. Outside our DFT code they also relax the atoms, and they correct VASP's stress for its cutoff.", "caveats": ["The moduli of chains, molecules or separate atoms can depend strongly on how dispersion forces are treated. In our tests on seven such crystals, rVV10 multiplied r²SCAN's bulk modulus by 1.0 to 2.1, most in a noble gas and least in those with hydrogen bonds.", "Another known form has the same space group, so a measurement may be of that."]}, "notes": ["VASP strained the relaxed crystal, in vdW-DF3-opt2.", "The moduli of chains, molecules or separate atoms can depend strongly on how dispersion forces are treated. In our tests on seven such crystals, rVV10 multiplied r²SCAN's bulk modulus by 1.0 to 2.1, most in a noble gas and least in those with hydrogen bonds."], "structure": {"cell": {"a": 8.979, "b": 7.927, "c": 10.142}, "sites": [["As", "4c", 0.0314, 0.25, 0.0736], ["As", "4c", 0.1576, 0.25, 0.5608], ["As", "8d", 0.1416, 0.5904, 0.7767], ["S", "4c", 0.4036, 0.25, 0.6159], ["S", "8d", 0.1666, 0.0352, 0.412]], "relaxed_in": "vdW-DF3-opt2", "starting_structure": "a measured one from the Crystallography Open Database"}, "values": {"bulk_modulus_in_GPa": 12, "shear_modulus_in_GPa": 6, "Young's_modulus_in_GPa": 16}, "notes_on_the_results": {"notes": ["Elastic constants in GPa (atoms relaxed under strains of about 1%, x along a and y in the plane of a and b): C₁₁ = 20.0, C₁₂ = 8.5, C₁₃ = 8.3, C₂₂ = 14.4, C₂₃ = 10.9, C₃₃ = 17.2, C₄₄ = 8.8, C₅₅ = 10.1, C₆₆ = 7.9.", "A polycrystal, by Hill's mean: bulk modulus 11.8 GPa, shear modulus 6.1 GPa, Young's modulus 15.7 GPa, Poisson's ratio 0.28."]}, "run_times": {"this_calculation": ["The learned potential PET-OMat, finite-difference Hessian to precondition DFT's relaxation, 7 runs (28 atoms): 12 to 16 s each on 4 vCPUs (AMD EPYC), summing to 1.8 min.", "VASP, vdW-DF3-opt2 relaxation in a fixed cell for the elastic constants, 7 runs (28 atoms, 36 k-points): from 7.2 min (2 steps) to 22 min (6 steps) on 32 vCPUs, summing to 93 min.", "Together these used 50 vCPU-hours."]}}